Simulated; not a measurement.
{"formula": "Te2Se", "space_group": "P6_3mc", "property": "surface energy and band edges", "of": {"face": "(1 1 -2 0)", "termination": "Te2Se, with Te2Se at 2.04 Å beneath it as cut"}, "method": {"name": "r²SCAN+rVV10 on a slab, with HSE06 for the band edges that are marked so", "program": "dft", "known_error": "In our tests on ten faces, ionisation energies were on average 0.4 eV off in HSE06 and 0.8 in r²SCAN, and up to 1.1 and 1.7 too low (MgO), and seven faces' affinities 0.3 and 0.4 eV off on average, and up to 0.9 and 1.2; the surface energy is untested."}, "notes": ["The band edges are the crystal's own, and leave out the face's states in the gap.", "Layers, chains or molecules can stay where the learned potential left them, with forces under the limit, so the outer atoms' moves are unsure.", "The cut breaks 4.5 Te–Se (2.85 Å) and 4.5 Te–Te (3.01 Å) bonds per nm², for the two new faces together.", "The slab is bare and stoichiometric. A learned potential (PET-OMat) chose its cut and starting positions, from which r²SCAN+rVV10 relaxed it, with its middle held. A reconstruction may have been missed.", "The remaining notes are on the crystal's structure and ground state.", "Without spin–orbit coupling, a narrow gap in r²SCAN+rVV10 of a compound of Sb, Te, Hg or Tl can be too wide as well as too narrow.", "With spin–orbit coupling a gap in r²SCAN+rVV10 is usually too narrow, so it needn't be nearer the real one than the gap without."], "caution": "Some of these results are doubtful; see the notes after them.", "structure": {"cell": {"a": 4.07, "c": 12.738}, "sites": [["Te", "2a", 0, 0, 0], ["Te", "2b", "1/3", "2/3", 0.1472], ["Se", "2b", "1/3", "2/3", 0.7738]], "relaxed_in": "r²SCAN+rVV10", "starting_structure": "a calculated one from the Open Quantum Materials Database", "slab": {"atoms": 54, "thickness_A": 18.3, "surface_cell": {"a": 7.05, "b": 12.74, "gamma": 90.0}}}, "values": {"surface_energy_J_per_m2": 0.43, "ionisation_energy_eV": 5.25, "electron_affinity_eV": 4.64, "ionisation_energy_hse06_eV": 5.43, "electron_affinity_hse06_eV": 4.63, "gap_at_face_eV": 0.37, "filled_surface_states_above_valence_top_eV": 0.24, "tensile_surface_stress_averaged_over_directions_N_per_m": -0.4, "outer_atoms_move_out_from_slab_middle_A": {"Te": {"least": -0.33, "greatest": 0.04}, "Se": -0.23}}, "ground_state": {"method": "r²SCAN+rVV10", "program": "dft", "energy_above_hull_meV_per_atom": 56, "magnetic_order": "none"}, "notes_on_the_results": {"notes": ["Relaxing forms new Te–Te bonds of 2.80 Å in place of severed ones.", "It moves Te atoms by up to 1.4 Å, so the values are of a face that has rearranged, and may no longer end as it was cut.", "The surface energy isn't converged with thickness: a thinner slab gives 0.29 J/m².", "The surface stress isn't converged with thickness: a thinner slab gives -0.1 N/m.", "The values leave out spin–orbit coupling, which takes the crystal's gap from 0.61 to 0.30 eV, and can move both band edges.", "The remaining notes are on the crystal's structure and ground state.", "The crystal's relaxation began in space group Cmc2_1 with 6 atoms in the primitive cell, and ended within 0.03 Å of the higher symmetry of space group P6_3mc.", "The crystal lies 56 meV per atom above another structure of this formula, one from our own calculations in space group C2, whose strongest bonds, judged by their lengths, form chains."]}, "run_times": {"this_property": ["The learned potential PET-OMat, first guess at the structure, which DFT may not use (6 atoms): 10 s on 4 vCPUs (AMD EPYC).", "The learned potential PET-OMat, screening and relaxations of candidate slabs, 2 runs (at most 128 atoms): 60 s (1 face) and 2.7 min (12 faces) on 16 vCPUs.", "r²SCAN+rVV10 single point, 3 runs: from 13 s (6 atoms, 147 k-points) to 36 s (12 atoms, 49 k-points, cell with vacuum) on 4 vCPUs, summing to 72 s.", "r²SCAN+rVV10 single point, 5 runs: from 18 s (36 atoms, 6 k-points, cell with vacuum) to 59 s (54 atoms, 12 k-points, cell with vacuum) on 16 vCPUs (AMD EPYC), summing to 2.8 min.", "r²SCAN+rVV10 relaxation in a fixed cell, 2 runs (8 k-points, cell with vacuum): 2.0 min (36 atoms, 12 steps) and 8.0 min (54 atoms, 25 steps) on 16 vCPUs (AMD EPYC).", "r²SCAN+rVV10 single point with band energies (54 atoms, 12 k-points, bands at 14 k-points, cell with vacuum): 2.5 min on 16 vCPUs (AMD EPYC).", "r²SCAN+rVV10 single point with band energies (6 atoms, 96 k-points, bands at 1 k-point): 14 s on 4 vCPUs (AMD EPYC).", "HSE06 single point with band energies (6 atoms, 96 k-points, bands at 9 k-points): 36 s on 16 vCPUs (Intel Xeon).", "HSE06 single point (36 atoms, 6 k-points, cell with vacuum): 47 min on 16 vCPUs (AMD EPYC).", "Together these used 18 vCPU-hours.", "These runs were for 2 cuts of its faces together."]}}